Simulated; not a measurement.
{"material": "amorphous SiO₂/largely crystalline HfO₂ with an oxide layer of 50% Be and 50% Ce", "family": "dipole layers between amorphous silica and largely crystalline hafnia", "design": {"dopant": "Be", "codopant": "Ce", "share": 50}, "added_cations_1e14_per_cm2": {"Be": 3.63, "Ce": 3.63}, "method": "Learned potentials made this structure. NEP89 quenched the two films, and PET-MAD relaxed them, and then, with every mass set to 25 u, melted the middle of the stack at 5000 K, held it at 3200 K for 4.5 ps, cooled it to 1400 K in 9 ps and then to 100 K, and relaxed it. r²SCAN at 500 eV (PAW, Γ point, dipole correction) then relaxed it for up to 12 steps, towards 0.12 eV/Å. Atoms tagged 0 stayed where the potentials put them, and those tagged 2 moved as one body. The undoped stacks' and crystalline oxides' values were calculated beforehand in the DFT code, with the same PAW files. A threshold shift is the vacuum step of a blank, which is the same stack with a layer of HfO₂, less this stack's.", "check_against_measurements": "This method missed its check: for six elements, differences between mean shifts were 0.32 V off, where 0.25 was allowed and predicting no change gives 0.44. That supports a large change's direction, and not its size. The other quantities are unchecked. No measured shift was compared for Be. No measured shift was compared for Ce.", "limits": "There is no silicon channel, gate metal or fixed charge, and the layer was put at the interface by hand. The potentials have no explicit long-range electrostatics. PET-MAD's energies favour large dipoles more than r²SCAN's do, so it probably exaggerates differences between layers. The slab's free faces can set its gap. The melt's height is fixed by an assumed volume for each oxide, which the added thickness mostly repeats.", "note": "This is one small glass. Its step scatters from glass to glass by 0.6 to 1.2 V, depending on the layer, so only the mean of many is a prediction. A state's shares are as the DFT code divides it among the atoms, and another division would give other shares.", "zero_of_the_shifts": "The blank only adds HfO₂ to HfO₂, which should shift nothing, yet its vacuum step lies 0.26 ± 0.05 V from that of the stack with no layer, for an unknown cause. So the zero of these shifts is unsure by about that much, and those from the blank were mostly more negative than the measured ones.", "threshold_shift_of_all_cells_V": {"mean": -0.338, "standard_error": 0.061, "cells": 125, "mean_from_the_stack_with_no_layer": -0.088}, "r2SCAN": {"vacuum_step_hafnia_less_silica_eV": -1.757, "slab_gap_eV": 1.488, "highest_filled_state_shares": {"O": 0.88, "Si": 0.03, "Hf": 0.0, "Ce": 0.08, "Be": 0.0}, "lowest_empty_state_shares": {"O": 0.03, "Si": 0.0, "Hf": 0.0, "Ce": 0.96, "Be": 0.0}, "threshold_shift_V": 0.117, "largest_force_left_eV_per_angstrom": 0.072, "dopants": {"Be": {"effective_coordination_number": 3.51, "oxygen_bond_angstrom": 1.621, "share_of_its_oxygens_on_Si": 0.23, "share_of_its_oxygens_on_Hf": 0.69}, "Ce": {"effective_coordination_number": 5.03, "oxygen_bond_angstrom": 2.244, "share_of_its_oxygens_on_Si": 0.65, "share_of_its_oxygens_on_Hf": 0.4}}, "Si_O_Si_bridges": 41, "oxygens_on_one_Si": 14, "O_O_bonds": 0}, "HSE06_on_that_structure": {"vacuum_step_hafnia_less_silica_eV": -1.902, "slab_gap_eV": 2.99}, "structure_from_the_learned_potentials": {"cell_angstrom": [10.5, 10.5, 28.0], "elements": "O O Si O Si O Si O O O O Si O Si O O Si O O O O O O Si O O O O Si O O O Si Si Si O O Si O O Si O Si O O Si Si O O Si O Si Si O Si Si O O O O O O O O O O O Si O O Si Si O O Hf Hf O O O Hf Hf O O O O Hf Hf O Hf O Hf Hf O O O O O O O Hf Hf O O O O O O O O O Hf Hf O O O Hf Hf O O Hf O Hf O O O O Hf O Hf Hf O Hf Hf O O O O O Hf O Hf O O O O Ce O Be O Ce O O O O Be Ce Be O Ce O O Be O O", "tags": "00001100111011010101000000110000100001011011001110101111010001100100101011122122111212212221211121221111211112211212122221222111222112221212122111111111111111111111", "positions_angstrom": [[2.664, 7.051, 7.221], [5.564, 3.476, 7.693], [6.219, 0.589, 6.723], [2.446, 10.055, 8.633], [3.935, 4.495, 12.565], [8.545, 1.225, 10.278], [6.163, 3.412, 6.192], [1.375, 8.033, 5.188], [10.168, 8.113, 14.209], [6.652, 6.567, 9.852], [8.975, 9.618, 12.012], [8.824, 4.387, 7.01], [4.805, 5.692, 11.832], [5.722, 2.989, 11.087], [7.292, 1.156, 7.835], [2.575, 4.24, 11.712], [5.41, 6.345, 5.699], [4.093, 7.019, 9.611], [6.736, 7.254, 5.389], [0.053, 10.252, 9.796], [0.376, 8.959, 7.44], [8.032, 5.595, 7.69], [9.531, 3.603, 8.251], [0.558, 3.048, 8.273], [3.46, 4.846, 8.271], [6.916, 9.828, 5.988], [4.966, 9.735, 13.999], [7.145, 3.701, 11.166], [0.179, 8.973, 5.842], [4.008, 6.889, 5.005], [3.392, 2.081, 8.293], [5.607, 4.732, 5.375], [1.235, 4.213, 10.846], [7.649, 8.38, 6.18], [3.836, 6.4, 8.148], [9.908, 4.815, 5.87], [5.872, 1.86, 5.726], [0.516, 6.936, 13.466], [5.21, 6.528, 7.297], [1.179, 8.02, 9.787], [9.692, 0.238, 11.056], [7.77, 8.082, 7.791], [5.273, 6.81, 10.728], [9.25, 6.929, 9.63], [9.162, 8.438, 5.543], [3.307, 0.58, 7.67], [7.874, 6.796, 8.79], [7.849, 6.754, 15.935], [1.031, 5.538, 9.94], [0.934, 4.253, 5.764], [10.457, 4.168, 11.809], [4.21, 3.451, 8.557], [7.173, 0.773, 9.475], [5.982, 1.471, 10.459], [1.014, 9.336, 8.882], [7.185, 7.004, 14.421], [0.987, 2.714, 5.143], [4.669, 3.619, 10.061], [1.383, 4.032, 7.294], [1.86, 5.415, 5.131], [4.829, 0.07, 7.419], [1.173, 2.988, 9.756], [6.922, 9.762, 9.949], [2.594, 0.757, 6.216], [7.766, 3.491, 6.211], [10.354, 1.339, 12.005], [0.278, 0.039, 5.335], [2.464, 6.873, 5.601], [7.571, 8.466, 13.788], [0.528, 1.597, 7.524], [0.2, 6.864, 10.344], [1.073, 1.298, 5.994], [10.153, 8.727, 17.064], [4.979, 3.606, 19.401], [9.195, 5.088, 18.767], [2.503, 8.745, 22.575], [1.032, 8.748, 21.181], [5.431, 8.139, 11.651], [9.003, 8.756, 20.974], [2.505, 1.743, 22.574], [8.306, 1.416, 15.125], [4.722, 10.3, 19.285], [5.2, 8.929, 16.559], [1.357, 10.496, 22.995], [0.287, 5.588, 14.384], [2.504, 5.241, 22.572], [10.42, 3.494, 21.459], [3.023, 3.563, 17.823], [7.757, 5.246, 22.559], [3.802, 6.994, 22.944], [5.167, 6.995, 21.469], [3.724, 1.889, 18.759], [3.8, 10.494, 22.95], [10.37, 3.478, 19.369], [7.454, 3.436, 16.016], [1.931, 5.852, 18.446], [9.004, 1.745, 20.977], [7.186, 8.442, 18.198], [1.035, 5.244, 21.176], [5.164, 10.495, 21.471], [3.74, 5.288, 18.861], [2.427, 6.896, 16.079], [7.311, 5.58, 18.192], [7.534, 1.25, 13.282], [3.749, 8.749, 20.989], [7.93, 3.228, 18.778], [4.993, 5.287, 17.2], [2.233, 0.99, 17.868], [6.78, 0.286, 15.906], [6.279, 8.746, 21.175], [5.168, 3.494, 21.468], [8.949, 4.839, 15.22], [9.514, 10.333, 14.812], [6.281, 1.743, 21.182], [9.796, 1.537, 16.868], [10.422, 6.996, 21.457], [9.067, 8.94, 18.766], [9.054, 6.998, 22.927], [6.611, 10.493, 22.993], [7.756, 8.747, 22.56], [9.007, 5.247, 20.974], [1.343, 7.579, 17.657], [1.357, 3.495, 22.995], [9.052, 10.498, 22.937], [3.753, 1.742, 20.988], [7.888, 0.3, 18.668], [1.152, 0.936, 16.274], [2.086, 7.388, 13.364], [7.758, 1.744, 22.564], [10.419, 10.498, 21.462], [3.801, 3.491, 22.944], [6.362, 3.702, 17.662], [9.347, 1.764, 18.839], [6.281, 5.246, 21.174], [6.612, 3.499, 22.99], [1.359, 6.993, 22.99], [4.742, 7.151, 19.194], [9.052, 3.497, 22.93], [6.154, 7.01, 17.117], [3.753, 5.241, 20.988], [6.158, 10.303, 17.843], [1.035, 1.746, 21.179], [6.613, 6.997, 22.988], [10.29, 10.483, 19.373], [10.476, 6.914, 11.942], [6.532, 9.842, 12.147], [10.028, 7.06, 19.188], [9.105, 9.166, 13.599], [5.621, 6.987, 14.931], [8.866, 2.91, 12.154], [4.887, 3.139, 12.484], [2.571, 8.663, 18.532], [3.503, 4.797, 14.106], [9.992, 4.995, 16.954], [5.763, 9.802, 15.295], [2.171, 4.544, 15.8], [3.848, 8.663, 19.37], [5.394, 1.781, 17.634], [3.498, 8.19, 14.664], [7.836, 5.699, 13.713], [1.773, 2.56, 15.386], [10.468, 9.135, 15.422], [9.326, 3.063, 14.35], [1.573, 9.617, 15.533]]}, "structure_after_r2SCAN": {"cell_angstrom": [10.5, 10.5, 28.0], "elements": "O O Si O Si O Si O O O O Si O Si O O Si O O O O O O Si O O O O Si O O O Si Si Si O O Si O O Si O Si O O Si Si O O Si O Si Si O Si Si O O O O O O O O O O O Si O O Si Si O O Hf Hf O O O Hf Hf O O O O Hf Hf O Hf O Hf Hf O O O O O O O Hf Hf O O O O O O O O O Hf Hf O O O Hf Hf O O Hf O Hf O O O O Hf O Hf Hf O Hf Hf O O O O O Hf O Hf O O O O Ce O Be O Ce O O O O Be Ce Be O Ce O O Be O O", "tags": "00001100111011010101000000110000100001011011001110101111010001100100101011122122111212212221211121221111211112211212122221222111222112221212122111111111111111111111", "positions_angstrom": [[2.664, 7.051, 7.221], [5.564, 3.476, 7.693], [6.219, 0.589, 6.723], [2.446, 10.055, 8.633], [4.04, 4.54, 12.504], [8.608, 1.257, 10.202], [6.163, 3.412, 6.192], [1.375, 8.033, 5.188], [10.366, 8.252, 14.069], [6.706, 6.63, 9.858], [9.078, 9.703, 11.938], [8.824, 4.387, 7.01], [4.888, 5.725, 11.76], [5.796, 3.015, 11.042], [7.292, 1.156, 7.835], [2.67, 4.233, 11.686], [5.41, 6.345, 5.699], [4.122, 7.06, 9.593], [6.736, 7.254, 5.389], [0.07, 10.265, 9.72], [0.376, 8.959, 7.44], [8.032, 5.595, 7.69], [9.531, 3.603, 8.251], [0.558, 3.048, 8.273], [3.46, 4.846, 8.271], [6.916, 9.828, 5.988], [5.153, 9.916, 13.848], [7.194, 3.763, 10.983], [0.179, 8.973, 5.842], [4.008, 6.889, 5.005], [3.392, 2.081, 8.293], [5.607, 4.732, 5.375], [1.335, 4.253, 10.81], [7.649, 8.38, 6.18], [3.836, 6.4, 8.148], [9.908, 4.815, 5.87], [5.872, 1.86, 5.726], [0.685, 7.069, 13.307], [5.21, 6.528, 7.297], [1.243, 8.033, 9.745], [9.781, 0.314, 10.981], [7.77, 8.082, 7.791], [5.318, 6.888, 10.697], [9.322, 6.887, 9.562], [9.162, 8.438, 5.543], [3.307, 0.58, 7.67], [7.912, 6.802, 8.775], [8.033, 6.864, 15.769], [1.165, 5.569, 9.883], [0.934, 4.253, 5.764], [10.56, 4.307, 11.766], [4.21, 3.451, 8.557], [7.227, 0.796, 9.445], [6.065, 1.473, 10.467], [1.034, 9.334, 8.852], [7.348, 7.136, 14.278], [0.987, 2.714, 5.143], [4.665, 3.564, 10.062], [1.383, 4.032, 7.294], [1.86, 5.415, 5.131], [4.829, 0.07, 7.419], [1.189, 3.007, 9.752], [6.998, 9.776, 9.902], [2.594, 0.757, 6.216], [7.766, 3.491, 6.211], [10.481, 1.426, 11.873], [0.278, 0.039, 5.335], [2.464, 6.873, 5.601], [7.73, 8.63, 13.734], [0.528, 1.597, 7.524], [0.273, 6.862, 10.261], [1.073, 1.298, 5.994], [10.435, 8.964, 16.841], [5.228, 3.806, 19.158], [9.443, 5.291, 18.535], [2.79, 8.963, 22.324], [1.319, 8.966, 20.931], [5.456, 8.196, 11.655], [9.29, 8.974, 20.723], [2.792, 1.961, 22.324], [8.537, 1.591, 14.94], [4.982, 10.505, 19.043], [5.438, 9.113, 16.384], [1.644, 10.714, 22.745], [0.49, 5.724, 14.226], [2.791, 5.459, 22.322], [10.707, 3.712, 21.208], [3.241, 3.747, 17.623], [8.044, 5.465, 22.308], [4.089, 7.212, 22.694], [5.454, 7.214, 21.218], [3.979, 2.065, 18.518], [4.087, 10.712, 22.699], [10.65, 3.695, 19.122], [7.677, 3.586, 15.808], [2.174, 6.017, 18.17], [9.29, 1.964, 20.726], [7.467, 8.657, 17.982], [1.322, 5.462, 20.925], [5.451, 10.713, 21.221], [3.984, 5.474, 18.63], [2.603, 7.073, 15.834], [7.542, 5.778, 18.036], [7.715, 1.4, 13.124], [4.036, 8.967, 20.738], [8.207, 3.437, 18.54], [5.232, 5.465, 16.995], [2.52, 1.159, 17.578], [7.002, 0.463, 15.687], [6.566, 8.964, 20.925], [5.455, 3.712, 21.218], [9.129, 4.986, 14.997], [9.747, 10.496, 14.636], [6.568, 1.962, 20.932], [10.067, 1.754, 16.631], [10.709, 7.214, 21.207], [9.339, 9.17, 18.535], [9.341, 7.217, 22.676], [6.898, 10.711, 22.743], [8.043, 8.965, 22.31], [9.294, 5.465, 20.723], [1.589, 7.775, 17.444], [1.644, 3.714, 22.745], [9.339, 10.716, 22.686], [4.04, 1.96, 20.738], [8.173, 0.516, 18.421], [1.394, 1.078, 16.017], [2.248, 7.502, 13.132], [8.045, 1.962, 22.314], [10.706, 10.716, 21.211], [4.088, 3.709, 22.694], [6.612, 3.899, 17.454], [9.632, 1.982, 18.594], [6.568, 5.465, 20.924], [6.899, 3.717, 22.739], [1.646, 7.211, 22.739], [5.028, 7.358, 18.933], [9.338, 3.715, 22.679], [6.365, 7.204, 16.991], [4.04, 5.459, 20.738], [6.438, 10.508, 17.614], [1.322, 1.964, 20.929], [6.9, 7.215, 22.738], [10.577, 10.706, 19.126], [10.525, 6.991, 11.845], [6.666, 9.916, 12.062], [10.322, 7.275, 18.93], [9.264, 9.303, 13.503], [5.785, 7.14, 14.771], [8.968, 3.014, 11.953], [5.019, 3.203, 12.471], [2.849, 8.833, 18.296], [3.639, 4.918, 14.031], [10.216, 5.138, 16.714], [5.972, 9.956, 15.133], [2.269, 4.711, 15.683], [4.13, 8.886, 19.125], [5.656, 1.986, 17.417], [3.706, 8.31, 14.395], [7.999, 5.864, 13.52], [1.974, 2.722, 15.161], [10.729, 9.304, 15.21], [9.516, 3.223, 14.138], [1.843, 9.767, 15.241]]}, "run_times": ["melt and quench of 2 cells with the learned potential PET-MAD, 64 runs (164 atoms): 2,115 to 5,025 s each on 4 vCPUs (AMD EPYC, Intel Xeon).", "r²SCAN relaxation, 128 runs (164 atoms): 393 to 2,494 s each on 16 vCPUs (AMD EPYC, Intel Xeon).", "HSE06 single point, 4 runs (164 atoms): 397 to 763 s each on 16 vCPUs (AMD EPYC)."]}